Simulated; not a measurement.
{"subject": "Diffusion of Ni along the Σ7 (0001) twist boundary of Ru (hcp)", "series": ["Solutes and the host's own atoms diffusing along the Σ7 (0001) twist boundary of Ru (hcp), in which the moving element changes", "Diffusion of Ni along grain boundaries of Ru (hcp), in which the boundary changes", "Diffusion of Ni along the Σ7 (0001) twist boundary of metals, in which the host changes"], "method": "Plane-wave PAW r²SCAN, at a cutoff of 480 eV, with no spin–orbit coupling, zero-point energy, tunnelling or entropy. The periodic cell has 252 sites and one defect, 12.4 Å from its images. Its size is fixed, as are the atoms at its second boundary, 12.9 Å away. The perfect crystal's cell has 96 sites, and meshes that are about as dense. A learned potential proposed the defect's forms and the hops between them, some of several atoms at once, within about 4.5 Å of the boundary. An optimiser of ours then relaxed on r²SCAN's forces the forms that might be lowest, and the forms and saddles of the lowest routes, aiming at 0.03 eV/Å, on 4 k-points and with a Gaussian smearing of 0.25 eV. Hops in which atoms pass from site to site in a ring round the cell were left out. Each relaxed hop was traced from end to end, in steps that move no atom by more than about 1 Å, so a short one may have no points but its ends and its top. No frequencies were calculated. Each energy is a single point on 20 k-points, with a search for lower electronic states, extrapolated from a smearing of 0.15 eV. There the program solves a few k-points and interpolates to the rest, and the search's trials take a coarser mesh. The other methods are such single points on r²SCAN's deciding structures, on 20 k-points, scaled to their own volume of Ru: PBEsol (360 eV, lengths × 0.9954) and RPBE (360 eV, lengths × 1.0116). Lengths, charges and moments are r²SCAN's. A route is a chain of hops that carries Ni on without end, at least partly along the named direction, and its migration barrier is its highest point over that defect's lowest form. A guest and its vacancy or extra atom travel together, within about half the cell's width, so routes on which they part are left out. Each activation energy counts from the lowest state in its own cell, so where the boundary binds the mover it can have a higher one than the crystal and still carry more. An activation energy adds the cost of forming that defect from the lowest state of Ni in the same cell, with the host's atoms taken from or given to the perfect crystal.", "known_errors": "In random cases without a gap, a second search, twice as hard and on another potential, changed the easiest direction's value by 0.03 eV on average (2% of the mean value), and by over 0.1 eV in 4 of 32, and the other direction's by 0.02 eV on average (1% of the mean value), and by over 0.1 eV in 3 of 32. In tests, mostly of metals' grain boundaries, a new search in a cell of about twice the area changed the easiest direction's value by 0.15 eV on average (8% of the mean value), and by over 0.1 eV in 7 of 12, and the other direction's by 0.13 eV on average (6% of the mean value), and by over 0.1 eV in 3 of 11. One ordered boundary or interface at 0 K isn't a real one, which is more disordered and has many routes.", "lab_check": "This sort missed its lab check, of activation energies in metals. Differences between guests in one metal were off by 0.41 eV, or 148% of their measured size. Differences between metals' self-diffusion were off by 0.50 eV, or 54% of their measured size. Most guests' measurements are of the triple product, which includes segregation, and were compared with the route's top over the guest in the perfect crystal. The median of three of our higher-energy boundaries stood for a polycrystal. Each was taken in its easiest direction, though a real polycrystal needs the harder ones too.", "clean_boundary": {"method": "r²SCAN", "crystal": "hcp", "sigma": 7, "disorientation_deg": 21.79, "energy_J_m2": 1.159, "excess_volume_A": 0.14, "work_of_separation_J_m2": 4.52, "roomiest_hole_radius_A": 1.98, "roomiest_hole_radius_in_the_bulk_A": 1.89, "repeat_in_coincidence_cells": 1, "found_by": "A search of 5,149 trials on interatomic potentials, ranked by the learned PET-MAD, varied the grains' slide, the boundary's number of atoms and its repeat, at the crystal's composition. r²SCAN relaxed the lowest candidates, and this is the lowest of those that ended soundly, or the simplest that ties with it. Another form lies within 3% of its energy."}, "in_the_perfect_crystal": [{"defect": "Ni on a site", "searched": {"PET-MAD": {"starts": 5, "forms": 1}, "r²SCAN": {"forms": 1}}, "forms": [{"form": "A", "Ni": {"neighbours_A": {"Ru": [2.63, 2.63, 2.63, 2.63, 2.63, 2.63, 2.69, 2.69, 2.69, 2.69, 2.7, 2.7]}, "next_atom_beyond_those_A": 3.78, "Voronoi_volume_A3": 13.3, "from_the_nearest_Ru_site_A": 0.0, "Bader_charge_e": 0.01, "moment_muB": -0.0}, "over_the_lowest_form_eV": {"r²SCAN": 0.0}}], "lowest_form_over_the_lowest_state_of_Ni_here_eV": {"r²SCAN": 0.0, "PBEsol": 0.0, "RPBE": 0.0}}, {"defect": "Ni in place of Ru, with one Ru vacancy", "searched": {"PET-MAD": {"starts": 40, "forms": 11, "paths": 31}, "r²SCAN": {"forms": 9, "paths": 3, "further_tops_looked_at": 2}}, "forms": [{"form": "A", "Ni": {"neighbours_A": {"Ru": [2.62, 2.62, 2.62, 2.63, 2.63, 2.66, 2.66, 2.68, 2.68, 2.69, 2.69]}, "next_atom_beyond_those_A": 3.76, "Voronoi_volume_A3": 14.2, "from_the_nearest_Ru_site_A": 0.01, "Bader_charge_e": 0.01, "moment_muB": 0.0}, "emptiest_Ru_site_before_it_was_emptied": {"neighbours_A": {"Ru": [2.64, 2.64, 2.64, 2.64, 2.64, 2.64, 2.7, 2.7, 2.7, 2.7, 2.7, 2.7]}, "next_atom_beyond_those_A": 3.78, "Voronoi_volume_A3": 13.5}, "nearest_atom_to_that_site_now_A": 2.59, "Ni_to_that_A": 2.65, "over_the_lowest_form_eV": {"r²SCAN": 0.0}}, {"form": "B", "Ni": {"neighbours_A": {"Ru": [2.62, 2.62, 2.62, 2.62, 2.63, 2.63, 2.68, 2.68, 2.69, 2.69, 2.72]}, "next_atom_beyond_those_A": 3.77, "Voronoi_volume_A3": 14.2, "from_the_nearest_Ru_site_A": 0.01, "Bader_charge_e": -0.0, "moment_muB": 0.0}, "emptiest_Ru_site_before_it_was_emptied": {"neighbours_A": {"Ru": [2.64, 2.64, 2.64, 2.64, 2.64, 2.64, 2.7, 2.7, 2.7, 2.7, 2.7, 2.7]}, "next_atom_beyond_those_A": 3.78, "Voronoi_volume_A3": 13.5}, "nearest_atom_to_that_site_now_A": 2.61, "Ni_to_that_A": 2.72, "over_the_lowest_form_eV": {"r²SCAN": 0.0}}, {"form": "C", "Ni": {"neighbours_A": {"Ru": [2.63, 2.63, 2.63, 2.63, 2.63, 2.63, 2.69, 2.69, 2.69, 2.69, 2.7, 2.7]}, "next_atom_beyond_those_A": 3.78, "Voronoi_volume_A3": 13.3, "from_the_nearest_Ru_site_A": 0.0, "Bader_charge_e": 0.02, "moment_muB": 0.0}, "emptiest_Ru_site_before_it_was_emptied": {"neighbours_A": {"Ru": [2.64, 2.64, 2.64, 2.64, 2.64, 2.64, 2.7, 2.7, 2.7, 2.7, 2.7, 2.7]}, "next_atom_beyond_those_A": 3.78, "Voronoi_volume_A3": 13.5}, "nearest_atom_to_that_site_now_A": 2.61, "Ni_to_that_A": 4.69, "over_the_lowest_form_eV": {"r²SCAN": 0.07}}], "lowest_form_over_the_lowest_state_of_Ni_here_eV": {"r²SCAN": 2.73, "PBEsol": 2.95, "RPBE": 2.56}, "main_hops": [{"hop": 1, "between_forms": ["B", "B"], "atoms_that_move_A": [["Ni", 2.73]], "Ni_at_the_top": {"neighbours_A": {"Ru": [2.33, 2.41, 2.41, 2.53, 2.8, 2.8, 2.8, 2.8]}, "next_atom_beyond_those_A": 3.47, "Voronoi_volume_A3": 16.4, "Bader_charge_e": 0.1, "moment_muB": -0.0}, "top_over_its_two_ends_eV": {"r²SCAN": [1.58, 1.58]}, "top_over_the_lowest_form_eV": {"r²SCAN": 1.58}}, {"hop": 2, "between_forms": ["B", "B"], "atoms_that_move_A": [["Ru", 2.66]], "Ru_at_the_top": {"neighbours_A": {"Ni": [2.38], "Ru": [2.45, 2.45, 2.56, 2.76, 2.76, 2.76, 2.77]}, "next_atom_beyond_those_A": 3.42, "Voronoi_volume_A3": 16.6, "Bader_charge_e": 0.07, "moment_muB": 0.35}, "top_over_its_two_ends_eV": {"r²SCAN": [2.06, 2.06]}, "top_over_the_lowest_form_eV": {"r²SCAN": 2.06}}, {"hop": 3, "between_forms": ["A", "B"], "atoms_that_move_A": [["Ru", 2.56]], "Ru_at_the_top": {"neighbours_A": {"Ru": [2.42, 2.46, 2.49], "Ni": [2.44]}, "next_atom_beyond_those_A": 2.86, "Voronoi_volume_A3": 17.2, "Bader_charge_e": 0.09, "moment_muB": 0.92}, "top_over_its_two_ends_eV": {"r²SCAN": [2.08, 2.08]}, "top_over_the_lowest_form_eV": {"r²SCAN": 2.08}}], "lowest_route_in_any_direction": {"hops_in_a_repeat": 5, "repeat_A": 2.7, "highest_hop": 3, "migration_barrier_eV": {"r²SCAN": 2.08, "PBEsol": 2.16, "RPBE": 1.96}}}, {"defect": "Ni as an interstitial, or on a site beside an interstitial Ru atom", "not_calculated": "The learned potential put this defect's forms, and any routes that it found, over 1 eV above another's."}], "at_the_boundary": [{"defect": "Ni on a site", "searched": {"PET-MAD": {"starts": 22, "forms": 6}, "r²SCAN": {"forms": 3}}, "forms": [{"form": "A", "Ni": {"height_A": 1.22, "neighbours_A": {"Ru": [2.46, 2.54, 2.56, 2.58, 2.66, 2.69, 2.7, 2.7, 2.72, 2.75]}, "next_atom_beyond_those_A": 3.17, "Voronoi_volume_A3": 13.9, "from_the_nearest_Ru_site_A": 0.06, "Bader_charge_e": 0.01, "moment_muB": -0.0}, "over_the_lowest_form_eV": {"r²SCAN": 0.0}}, {"form": "B", "Ni": {"height_A": 1.16, "neighbours_A": {"Ru": [2.58, 2.6, 2.62, 2.62, 2.62, 2.67, 2.67, 2.73, 2.73, 2.74, 2.75]}, "next_atom_beyond_those_A": 3.1, "Voronoi_volume_A3": 13.8, "from_the_nearest_Ru_site_A": 0.02, "Bader_charge_e": 0.01, "moment_muB": 0.0}, "over_the_lowest_form_eV": {"r²SCAN": 0.07}}], "lowest_form_over_the_lowest_state_of_Ni_here_eV": {"r²SCAN": 0.0, "PBEsol": 0.0, "RPBE": 0.0}}, {"defect": "Ni in place of Ru, with one Ru vacancy", "searched": {"PET-MAD": {"starts": 192, "forms": 169, "paths": 295}, "r²SCAN": {"forms": 20, "paths": 9, "further_tops_looked_at": 3}}, "forms": [{"form": "A", "Ni": {"height_A": 1.23, "neighbours_A": {"Ru": [2.46, 2.54, 2.56, 2.57, 2.66, 2.68, 2.68, 2.69, 2.72, 2.72]}, "next_atom_beyond_those_A": 3.17, "Voronoi_volume_A3": 13.8, "from_the_nearest_Ru_site_A": 0.08, "Bader_charge_e": 0.0, "moment_muB": 0.0}, "emptiest_Ru_site_before_it_was_emptied": {"height_A": 1.19, "neighbours_A": {"Ru": [2.48, 2.58, 2.58, 2.63, 2.63, 2.65, 2.73, 2.75, 2.75, 2.75]}, "next_atom_beyond_those_A": 3.11, "Voronoi_volume_A3": 14.1}, "nearest_atom_to_that_site_now_A": 2.34, "Ni_to_that_A": 4.65, "over_the_lowest_form_eV": {"r²SCAN": 0.0}}, {"form": "B", "Ni": {"height_A": 1.22, "neighbours_A": {"Ru": [2.46, 2.53, 2.56, 2.58, 2.65, 2.7, 2.7, 2.7, 2.71, 2.74]}, "next_atom_beyond_those_A": 3.14, "Voronoi_volume_A3": 13.9, "from_the_nearest_Ru_site_A": 0.06, "Bader_charge_e": 0.0, "moment_muB": 0.0}, "emptiest_Ru_site_before_it_was_emptied": {"height_A": 1.19, "neighbours_A": {"Ru": [2.48, 2.58, 2.58, 2.63, 2.63, 2.65, 2.73, 2.75, 2.75, 2.75]}, "next_atom_beyond_those_A": 3.11, "Voronoi_volume_A3": 14.1}, "nearest_atom_to_that_site_now_A": 2.33, "Ni_to_that_A": 5.37, "over_the_lowest_form_eV": {"r²SCAN": 0.04}}, {"form": "C", "Ni": {"height_A": 1.22, "neighbours_A": {"Ru": [2.46, 2.54, 2.55, 2.58, 2.66, 2.69, 2.7, 2.7, 2.72, 2.75]}, "next_atom_beyond_those_A": 3.17, "Voronoi_volume_A3": 13.9, "from_the_nearest_Ru_site_A": 0.06, "Bader_charge_e": 0.01, "moment_muB": 0.0}, "emptiest_Ru_site_before_it_was_emptied": {"height_A": 1.19, "neighbours_A": {"Ru": [2.48, 2.58, 2.58, 2.63, 2.63, 2.65, 2.73, 2.75, 2.75, 2.75]}, "next_atom_beyond_those_A": 3.11, "Voronoi_volume_A3": 14.1}, "nearest_atom_to_that_site_now_A": 2.33, "Ni_to_that_A": 5.77, "over_the_lowest_form_eV": {"r²SCAN": 0.06}}, {"form": "D", "Ni": {"height_A": 1.15, "neighbours_A": {"Ru": [2.6, 2.61, 2.61, 2.65, 2.65, 2.65, 2.66, 2.68, 2.74, 2.75, 2.77, 3.06]}, "next_atom_beyond_those_A": 3.49, "Voronoi_volume_A3": 13.8, "from_the_nearest_Ru_site_A": 0.08, "Bader_charge_e": 0.02, "moment_muB": 0.0}, "emptiest_Ru_site_before_it_was_emptied": {"height_A": 1.19, "neighbours_A": {"Ru": [2.48, 2.58, 2.58, 2.63, 2.63, 2.65, 2.73, 2.75, 2.75, 2.75]}, "next_atom_beyond_those_A": 3.11, "Voronoi_volume_A3": 14.1}, "nearest_atom_to_that_site_now_A": 2.34, "Ni_to_that_A": 5.25, "over_the_lowest_form_eV": {"r²SCAN": 0.28}}, {"form": "E", "Ni": {"height_A": 1.15, "neighbours_A": {"Ru": [2.58, 2.59, 2.6, 2.62, 2.63, 2.65, 2.7, 2.7, 2.76, 2.78, 3.04]}, "next_atom_beyond_those_A": 3.5, "Voronoi_volume_A3": 14.9, "from_the_nearest_Ru_site_A": 0.04, "Bader_charge_e": 0.01, "moment_muB": -0.0}, "emptiest_Ru_site_before_it_was_emptied": {"height_A": 1.16, "neighbours_A": {"Ru": [2.6, 2.61, 2.62, 2.63, 2.65, 2.7, 2.7, 2.72, 2.73, 2.74, 2.75]}, "next_atom_beyond_those_A": 3.11, "Voronoi_volume_A3": 14.0}, "nearest_atom_to_that_site_now_A": 2.51, "Ni_to_that_A": 2.65, "over_the_lowest_form_eV": {"r²SCAN": 0.38}}, {"form": "F", "Ni": {"height_A": 1.14, "neighbours_A": {"Ru": [2.57, 2.6, 2.62, 2.62, 2.63, 2.66, 2.7, 2.73, 2.73, 2.74]}, "next_atom_beyond_those_A": 3.08, "Voronoi_volume_A3": 14.9, "from_the_nearest_Ru_site_A": 0.03, "Bader_charge_e": 0.0, "moment_muB": -0.0}, "emptiest_Ru_site_before_it_was_emptied": {"height_A": 1.16, "neighbours_A": {"Ru": [2.6, 2.61, 2.62, 2.63, 2.65, 2.7, 2.7, 2.72, 2.73, 2.74, 2.75]}, "next_atom_beyond_those_A": 3.11, "Voronoi_volume_A3": 14.0}, "nearest_atom_to_that_site_now_A": 2.52, "Ni_to_that_A": 2.68, "over_the_lowest_form_eV": {"r²SCAN": 0.41}}], "lowest_form_over_the_lowest_state_of_Ni_here_eV": {"r²SCAN": 1.83, "PBEsol": 2.02, "RPBE": 1.72}, "main_hops": [{"hop": 1, "between_forms": ["E", "F"], "atoms_that_move_A": [["Ni", 2.64]], "Ni_at_the_top": {"height_A": 0.99, "neighbours_A": {"Ru": [2.39, 2.43, 2.49, 2.56, 2.66, 2.87, 2.88, 2.96]}, "next_atom_beyond_those_A": 3.25, "Voronoi_volume_A3": 16.9, "Bader_charge_e": 0.08, "moment_muB": 0.0}, "top_over_its_two_ends_eV": {"r²SCAN": [1.05, 1.01]}, "top_over_the_lowest_form_eV": {"r²SCAN": 1.43}}, {"hop": 2, "between_forms": ["one that isn't listed", "F"], "atoms_that_move_A": [["Ru", 2.73]], "Ru_at_the_top": {"height_A": 0.92, "neighbours_A": {"Ru": [2.41, 2.45, 2.55, 2.58, 2.63, 2.74, 2.93]}, "next_atom_beyond_those_A": 3.1, "Voronoi_volume_A3": 17.0, "Bader_charge_e": 0.02, "moment_muB": 0.0}, "top_over_the_lowest_form_eV": {"r²SCAN": 1.58}}, {"hop": 3, "between_forms": ["D", "one that isn't listed"], "atoms_that_move_A": [["Ru", 2.74]], "Ru_at_the_top": {"height_A": 0.88, "neighbours_A": {"Ru": [2.36, 2.48, 2.53, 2.54, 2.55]}, "next_atom_beyond_those_A": 2.99, "Voronoi_volume_A3": 17.0, "Bader_charge_e": 0.04, "moment_muB": -0.0}, "top_over_the_lowest_form_eV": {"r²SCAN": 1.62}}, {"hop": 4, "between_forms": ["D", "E"], "atoms_that_move_A": [["Ru", 2.56]], "Ru_at_the_top": {"height_A": 0.93, "neighbours_A": {"Ru": [2.46, 2.46, 2.49, 2.58, 2.65, 2.74, 2.99]}, "next_atom_beyond_those_A": 3.12, "Voronoi_volume_A3": 17.0, "Bader_charge_e": 0.03, "moment_muB": -0.02}, "top_over_its_two_ends_eV": {"r²SCAN": [1.35, 1.25]}, "top_over_the_lowest_form_eV": {"r²SCAN": 1.63}}], "lowest_route_along_[3-1-20]": {"hops_in_a_repeat": 12, "repeat_A": {"[3-1-20]": 6.2, "[-15-40]": 3.58}, "highest_hop": 4, "migration_barrier_eV": {"r²SCAN": 1.63, "PBEsol": 1.71, "RPBE": 1.52}}, "lowest_route_along_[-15-40]": {"hops_in_a_repeat": 12, "repeat_A": {"[3-1-20]": 6.2, "[-15-40]": 3.58}, "highest_hop": 4, "migration_barrier_eV": {"r²SCAN": 1.63, "PBEsol": 1.71, "RPBE": 1.52}}}, {"defect": "Ni as an interstitial, or on a site beside an interstitial Ru atom", "not_calculated": "The learned potential put this defect's forms, and any routes that it found, over 1 eV above another's."}], "result": {"in the perfect crystal": {"carried_in_r²SCAN_by": "Ni in place of Ru, with one Ru vacancy", "activation_energy_eV": {"r²SCAN": 4.82, "PBEsol": 5.11, "RPBE": 4.52}}, "along [3-1-20]": {"carried_in_r²SCAN_by": "Ni in place of Ru, with one Ru vacancy", "activation_energy_eV": {"r²SCAN": 3.46, "PBEsol": 3.73, "RPBE": 3.24}}, "along [-15-40]": {"carried_in_r²SCAN_by": "Ni in place of Ru, with one Ru vacancy", "activation_energy_eV": {"r²SCAN": 3.46, "PBEsol": 3.73, "RPBE": 3.24}}, "segregation_energy_eV_negative_if_bound": {"r²SCAN": -0.37, "PBEsol": -0.38, "RPBE": -0.35}, "easiest_top_over_the_lowest_state_in_the_perfect_crystal_eV": {"r²SCAN": 3.09, "PBEsol": 3.35, "RPBE": 2.89}, "easiest_direction_less_the_perfect_crystal_eV": {"r²SCAN": -1.36, "PBEsol": -1.38, "RPBE": -1.28}, "agreement": "The methods agree on the sign. In r²SCAN, PBEsol and RPBE the activation energy is lower along the boundary. They span 0.10 eV, or 7% of the largest.", "with_the_segregation_energy_counted": {"about": "That difference plus the segregation energy is the change in the activation energy of the flux of Ni, while it's dilute and in equilibrium with the perfect crystal. A strongly bound one soon fills its sites, and then gains less.", "easiest_direction_less_the_perfect_crystal_eV": {"r²SCAN": -1.73, "PBEsol": -1.76, "RPBE": -1.63}, "agreement": "The methods agree on the sign. In r²SCAN, PBEsol and RPBE that flux has a lower activation energy along the boundary. They span 0.13 eV, or 7% of the largest."}, "log10_rates": {"about": "The common logarithm of (kT/h) exp(−E/kT), per second, with that activation energy as E. The prefactor is assumed, and entropies and correlation are left out, so it may be off by a few powers of ten.", "at_100_C": {"easiest direction": {"r²SCAN": -33.8, "PBEsol": -37.5, "RPBE": -30.9, "spread": 6.6}, "perfect crystal": {"r²SCAN": -52.2, "PBEsol": -56.1, "RPBE": -48.2, "spread": 7.9}}, "at_400_C": {"easiest direction": {"r²SCAN": -12.8, "PBEsol": -14.8, "RPBE": -11.1, "spread": 3.7}, "perfect crystal": {"r²SCAN": -22.9, "PBEsol": -25.1, "RPBE": -20.7, "spread": 4.4}}}}, "structures": {"of": "Ni in place of Ru, with one Ru vacancy, at the boundary, relaxed in r²SCAN", "cell_A": [[12.3917, 0.0, 0.0], [-6.1959, 10.7316, 0.0], [0.0, 0.0, 25.8435]], "boundary_at_z_A": 12.92, "symbols": "Ru Ru Ru Ru Ru Ru Ru Ru Ru Ru Ru Ru Ru Ru Ru Ru Ru Ru Ru Ru Ru Ru Ru Ru Ru Ru Ru Ru Ru Ru Ru Ru Ru Ru Ru Ru Ru Ru Ru Ru Ru Ru Ru Ru Ru Ru Ru Ru Ru Ru Ru Ru Ru Ru Ru Ru Ru Ru Ru Ru Ru Ru Ru Ru Ru Ru Ru Ru Ru Ru Ru Ru Ru Ru Ru Ru Ru Ru Ru Ru Ru Ru Ru Ru Ru Ru Ru Ru Ru Ru Ru Ru Ru Ru Ru Ru Ru Ru Ru Ru Ru Ru Ru Ru Ru Ru Ru Ru Ru Ru Ru Ru Ru Ru Ru Ru Ru Ru Ru Ru Ru Ru Ru Ru Ru Ru Ru Ru Ru Ru Ru Ru Ru Ru Ru Ru Ru Ru Ru Ru Ru Ru Ru Ru Ru Ru Ru Ru Ru Ru Ru Ru Ru Ru Ru Ru Ru Ru Ru Ru Ru Ru Ru Ru Ru Ru Ru Ru Ru Ru Ru Ru Ru Ru Ru Ru Ru Ru Ru Ru Ru Ru Ru Ru Ru Ru Ru Ru Ru Ru Ru Ru Ru Ru Ru Ru Ru Ru Ru Ru Ru Ru Ru Ru Ru Ru Ru Ru Ru Ru Ru Ru Ru Ru Ru Ru Ru Ru Ru Ru Ru Ru Ru Ru Ru Ru Ru Ru Ru Ru Ru Ru Ru Ru Ru Ru Ru Ru Ru Ru Ru Ru Ru Ru Ru Ru Ru Ru Ru Ru Ni", "lowest_form_A": [[2.06, 3.58, 1.09], [-0.6, 4.1, 1.16], [-2.34, 2.05, 1.16], [-3.25, 4.58, 1.16], [0.36, 1.55, 1.19], [1.16, 6.06, 1.19], [4.67, 3.12, 1.19], [-4.67, 3.12, 24.66], [-0.36, 1.55, 24.66], [-1.16, 6.06, 24.66], [2.34, 2.05, 24.69], [3.25, 4.58, 24.69], [0.6, 4.1, 24.69], [-2.06, 3.58, 24.75], [8.26, 7.15, 1.09], [5.6, 7.68, 1.16], [3.85, 5.62, 1.16], [2.94, 8.16, 1.16], [6.56, 5.12, 1.19], [7.35, 9.64, 1.19], [10.87, 6.7, 1.19], [1.52, 6.7, 24.66], [5.83, 5.12, 24.66], [5.04, 9.64, 24.66], [8.54, 5.62, 24.69], [9.45, 8.16, 24.69], [6.8, 7.68, 24.69], [4.13, 7.15, 24.75], [2.06, 10.73, 1.09], [-0.6, 11.26, 1.16], [-2.34, 9.2, 1.16], [-3.25, 11.74, 1.16], [0.36, 8.7, 1.19], [1.16, 13.22, 1.19], [4.67, 10.27, 1.19], [-4.67, 10.27, 24.66], [-0.36, 8.7, 24.66], [-1.16, 13.22, 24.66], [2.34, 9.2, 24.69], [3.25, 11.74, 24.69], [0.6, 11.26, 24.69], [-2.06, 10.73, 24.75], [-4.71, 4.08, 3.27], [-1.18, 1.05, 3.26], [-0.32, 5.63, 3.26], [3.24, 2.56, 3.26], [0.59, 3.08, 3.26], [2.37, 5.11, 3.26], [-2.07, 3.58, 3.3], [2.07, 3.59, 5.37], [-2.37, 2.06, 5.4], [-0.59, 4.1, 5.38], [-3.24, 4.61, 5.4], [0.3, 1.54, 5.4], [1.18, 6.14, 5.39], [4.72, 3.08, 5.41], [-0.3, 5.64, 7.54], [-1.18, 1.05, 7.55], [-4.72, 4.1, 7.55], [2.36, 5.13, 7.54], [0.58, 3.09, 7.54], [3.24, 2.57, 7.55], [-2.07, 3.6, 7.57], [2.06, 3.6, 9.62], [-3.28, 4.61, 9.68], [-0.6, 4.13, 9.66], [-2.38, 2.08, 9.69], [4.72, 3.11, 9.68], [1.17, 6.13, 9.65], [0.31, 1.56, 9.67], [-1.15, 1.12, 11.75], [0.54, 3.12, 11.76], [2.35, 5.13, 11.76], [3.25, 2.59, 11.77], [-2.06, 3.62, 11.85], [2.07, 3.56, 13.99], [-2.34, 5.09, 14.06], [-3.24, 2.53, 14.08], [-0.6, 3.02, 14.08], [4.68, 4.0, 14.08], [0.34, 5.58, 14.07], [1.16, 1.05, 14.12], [-0.31, 1.51, 16.18], [-1.17, 6.09, 16.17], [-4.7, 3.06, 16.15], [3.25, 4.58, 16.16], [0.59, 4.06, 16.16], [2.37, 2.04, 16.17], [-2.06, 3.56, 16.22], [2.07, 3.56, 18.27], [-3.24, 2.54, 18.3], [-0.59, 3.05, 18.3], [-2.37, 5.1, 18.29], [1.18, 1.01, 18.31], [0.3, 5.6, 18.31], [4.73, 4.07, 18.29], [-1.18, 6.11, 20.44], [-0.3, 1.52, 20.45], [-4.72, 3.06, 20.44], [3.25, 4.59, 20.45], [0.59, 4.08, 20.46], [2.36, 2.04, 20.46], [-2.06, 3.57, 20.47], [2.07, 3.57, 22.54], [-3.24, 2.54, 22.59], [-0.59, 3.07, 22.58], [-2.37, 5.1, 22.58], [0.32, 5.62, 22.59], [1.17, 1.03, 22.59], [4.71, 4.07, 22.58], [1.48, 7.66, 3.25], [5.03, 4.62, 3.26], [5.88, 9.2, 3.26], [9.43, 6.13, 3.26], [6.79, 6.66, 3.26], [8.56, 8.69, 3.26], [4.13, 7.16, 3.3], [8.26, 7.16, 5.38], [3.84, 5.63, 5.38], [5.6, 7.68, 5.38], [2.95, 8.19, 5.38], [6.5, 5.12, 5.4], [7.37, 9.71, 5.4], [10.91, 6.66, 5.4], [5.89, 9.22, 7.54], [5.02, 4.62, 7.53], [1.48, 7.68, 7.53], [8.55, 8.7, 7.55], [6.78, 6.66, 7.55], [9.44, 6.14, 7.55], [4.12, 7.18, 7.56], [8.26, 7.16, 9.64], [2.96, 8.21, 9.67], [5.6, 7.68, 9.67], [3.82, 5.65, 9.66], [10.92, 6.66, 9.67], [7.36, 9.72, 9.67], [6.53, 5.11, 9.67], [5.83, 9.18, 11.74], [5.04, 4.71, 11.74], [1.51, 7.62, 11.74], [6.82, 6.63, 11.76], [8.52, 8.71, 11.77], [9.46, 6.15, 11.79], [4.11, 7.18, 11.83], [8.27, 7.14, 13.99], [3.86, 8.67, 14.07], [2.94, 6.12, 14.07], [5.6, 6.61, 14.05], [10.87, 7.59, 14.11], [6.57, 9.16, 14.11], [7.36, 4.6, 13.98], [5.91, 5.08, 16.11], [5.03, 9.67, 16.18], [1.48, 6.63, 16.15], [9.43, 8.15, 16.17], [6.79, 7.63, 16.16], [8.55, 5.59, 16.13], [4.14, 7.13, 16.2], [8.26, 7.13, 18.27], [2.95, 6.11, 18.29], [5.61, 6.62, 18.29], [3.84, 8.66, 18.3], [7.38, 4.59, 18.3], [6.5, 9.18, 18.31], [10.91, 7.64, 18.31], [5.02, 9.69, 20.45], [5.9, 5.1, 20.44], [1.48, 6.64, 20.44], [9.44, 8.16, 20.46], [6.79, 7.65, 20.45], [8.56, 5.61, 20.46], [4.13, 7.14, 20.47], [8.26, 7.15, 22.54], [2.96, 6.12, 22.58], [5.61, 6.65, 22.58], [3.83, 8.67, 22.58], [6.51, 9.19, 22.59], [7.37, 4.61, 22.59], [10.91, 7.64, 22.59], [-4.71, 11.23, 3.26], [-1.17, 8.2, 3.26], [-0.32, 12.78, 3.26], [3.23, 9.71, 3.26], [0.59, 10.24, 3.26], [2.37, 12.27, 3.26], [-2.07, 10.74, 3.3], [2.06, 10.74, 5.37], [-2.36, 9.21, 5.39], [-0.59, 11.25, 5.39], [-3.24, 11.76, 5.39], [0.3, 8.7, 5.4], [1.18, 13.29, 5.4], [4.71, 10.24, 5.4], [-0.3, 12.8, 7.55], [-1.19, 8.2, 7.54], [-4.72, 11.26, 7.53], [2.35, 12.29, 7.56], [0.59, 10.24, 7.56], [3.24, 9.73, 7.55], [-2.07, 10.75, 7.56], [2.06, 10.76, 9.63], [-3.24, 11.78, 9.66], [-0.59, 11.25, 9.68], [-2.38, 9.22, 9.67], [4.71, 10.26, 9.68], [1.18, 13.34, 9.71], [0.3, 8.7, 9.68], [-0.38, 12.78, 11.76], [-1.18, 8.23, 11.74], [-4.69, 11.24, 11.73], [0.59, 10.22, 11.77], [2.35, 12.32, 11.79], [3.24, 9.78, 11.78], [-2.04, 10.76, 11.83], [2.06, 10.72, 14.02], [-2.35, 12.24, 14.07], [-3.25, 9.7, 14.08], [-0.6, 10.18, 14.08], [4.68, 11.16, 14.11], [0.38, 12.73, 14.09], [1.16, 8.22, 14.1], [-0.31, 8.67, 16.18], [-1.16, 13.24, 16.17], [-4.7, 10.21, 16.18], [3.24, 11.73, 16.18], [0.59, 11.21, 16.18], [2.37, 9.18, 16.17], [-2.06, 10.71, 16.22], [2.07, 10.71, 18.28], [-3.24, 9.69, 18.3], [-0.59, 10.2, 18.3], [-2.36, 12.25, 18.3], [1.18, 8.16, 18.31], [0.31, 12.76, 18.3], [4.72, 11.22, 18.31], [-1.18, 13.27, 20.44], [-0.3, 8.68, 20.45], [-4.72, 10.21, 20.45], [3.24, 11.74, 20.46], [0.59, 11.23, 20.46], [2.36, 9.19, 20.46], [-2.06, 10.72, 20.48], [2.07, 10.72, 22.54], [-3.24, 9.7, 22.58], [-0.59, 10.22, 22.58], [-2.37, 12.25, 22.58], [0.32, 12.77, 22.58], [1.17, 8.19, 22.59], [4.71, 11.22, 22.59], [-0.32, 5.66, 11.69]], "top_of_the_easiest_route_A": [[2.06, 3.58, 1.09], [-0.6, 4.1, 1.16], [-2.34, 2.05, 1.16], [-3.25, 4.58, 1.16], [0.36, 1.55, 1.19], [1.16, 6.06, 1.19], [4.67, 3.12, 1.19], [-4.67, 3.12, 24.66], [-0.36, 1.55, 24.66], [-1.16, 6.06, 24.66], [2.34, 2.05, 24.69], [3.25, 4.58, 24.69], [0.6, 4.1, 24.69], [-2.06, 3.58, 24.75], [8.26, 7.15, 1.09], [5.6, 7.68, 1.16], [3.85, 5.62, 1.16], [2.94, 8.16, 1.16], [6.56, 5.12, 1.19], [7.35, 9.64, 1.19], [10.87, 6.7, 1.19], [1.52, 6.7, 24.66], [5.83, 5.12, 24.66], [5.04, 9.64, 24.66], [8.54, 5.62, 24.69], [9.45, 8.16, 24.69], [6.8, 7.68, 24.69], [4.13, 7.15, 24.75], [2.06, 10.73, 1.09], [-0.6, 11.26, 1.16], [-2.34, 9.2, 1.16], [-3.25, 11.74, 1.16], [0.36, 8.7, 1.19], [1.16, 13.22, 1.19], [4.67, 10.27, 1.19], [-4.67, 10.27, 24.66], [-0.36, 8.7, 24.66], [-1.16, 13.22, 24.66], [2.34, 9.2, 24.69], [3.25, 11.74, 24.69], [0.6, 11.26, 24.69], [-2.06, 10.73, 24.75], [-4.7, 4.08, 3.25], [-1.16, 1.04, 3.26], [-0.3, 5.63, 3.26], [3.25, 2.55, 3.26], [0.6, 3.08, 3.26], [2.38, 5.11, 3.26], [-2.05, 3.58, 3.3], [2.09, 3.59, 5.37], [-2.34, 2.05, 5.4], [-0.56, 4.09, 5.38], [-3.22, 4.61, 5.38], [0.33, 1.54, 5.41], [1.2, 6.14, 5.4], [4.74, 3.09, 5.4], [-0.27, 5.63, 7.54], [-1.14, 1.04, 7.54], [-4.68, 4.1, 7.52], [2.39, 5.11, 7.56], [0.63, 3.08, 7.56], [3.28, 2.58, 7.55], [-2.03, 3.6, 7.56], [2.12, 3.55, 9.66], [-3.19, 4.62, 9.65], [-0.54, 4.08, 9.67], [-2.32, 2.07, 9.67], [4.77, 3.1, 9.6], [1.21, 6.13, 9.67], [0.37, 1.57, 9.69], [-0.32, 5.6, 11.74], [-1.12, 1.13, 11.75], [-3.83, 1.53, 11.76], [2.4, 5.08, 11.77], [4.5, 2.42, 11.99], [-2.04, 3.59, 11.82], [2.01, 3.55, 14.02], [-2.39, 5.1, 14.08], [-3.3, 2.55, 14.05], [-0.63, 3.03, 14.03], [4.61, 4.03, 14.09], [0.31, 5.59, 14.11], [1.1, 1.05, 14.09], [-0.36, 1.52, 16.17], [-1.21, 6.1, 16.18], [-4.79, 3.04, 16.09], [3.2, 4.58, 16.16], [0.56, 4.05, 16.15], [2.31, 2.03, 16.18], [-2.1, 3.55, 16.19], [2.03, 3.56, 18.29], [-3.29, 2.54, 18.28], [-0.63, 3.05, 18.29], [-2.4, 5.09, 18.29], [1.14, 1.01, 18.3], [0.27, 5.6, 18.31], [4.68, 4.06, 18.3], [-1.2, 6.11, 20.45], [-0.32, 1.52, 20.45], [-4.74, 3.06, 20.43], [3.22, 4.59, 20.46], [0.57, 4.08, 20.46], [2.34, 2.03, 20.46], [-2.09, 3.57, 20.47], [2.05, 3.57, 22.54], [-3.25, 2.54, 22.58], [-0.6, 3.07, 22.58], [-2.38, 5.1, 22.58], [0.3, 5.61, 22.59], [1.16, 1.03, 22.59], [4.7, 4.07, 22.58], [1.5, 7.66, 3.26], [5.04, 4.62, 3.25], [5.89, 9.2, 3.26], [9.44, 6.13, 3.26], [6.8, 6.66, 3.26], [8.57, 8.69, 3.26], [4.14, 7.16, 3.3], [8.28, 7.17, 5.37], [3.85, 5.64, 5.39], [5.63, 7.67, 5.38], [2.97, 8.19, 5.39], [6.52, 5.12, 5.4], [7.4, 9.72, 5.4], [10.94, 6.66, 5.39], [5.93, 9.22, 7.54], [5.06, 4.64, 7.51], [1.51, 7.68, 7.54], [8.59, 8.71, 7.55], [6.82, 6.66, 7.54], [9.47, 6.15, 7.54], [4.16, 7.17, 7.56], [8.3, 7.18, 9.62], [3.0, 8.2, 9.67], [5.64, 7.68, 9.66], [3.87, 5.64, 9.67], [10.94, 6.67, 9.67], [7.41, 9.72, 9.67], [6.58, 5.13, 9.67], [5.92, 9.24, 11.73], [5.12, 4.79, 11.72], [1.57, 7.6, 11.74], [6.84, 6.67, 11.76], [8.6, 8.71, 11.75], [9.47, 6.14, 11.76], [4.15, 7.16, 11.84], [8.23, 7.12, 14.01], [3.8, 8.67, 14.09], [2.9, 6.13, 14.08], [5.55, 6.58, 14.05], [10.82, 7.59, 14.11], [6.5, 9.16, 14.12], [7.3, 4.65, 14.08], [5.84, 5.08, 16.18], [4.99, 9.67, 16.18], [1.45, 6.64, 16.18], [9.39, 8.15, 16.18], [6.75, 7.63, 16.18], [8.52, 5.6, 16.16], [4.09, 7.13, 16.21], [8.23, 7.13, 18.28], [2.92, 6.11, 18.3], [5.57, 6.62, 18.3], [3.8, 8.67, 18.3], [7.34, 4.58, 18.3], [6.46, 9.18, 18.31], [10.88, 7.64, 18.31], [5.0, 9.69, 20.44], [5.87, 5.1, 20.44], [1.46, 6.64, 20.45], [9.42, 8.17, 20.46], [6.77, 7.65, 20.46], [8.54, 5.61, 20.45], [4.11, 7.14, 20.48], [8.25, 7.15, 22.54], [2.95, 6.12, 22.58], [5.59, 6.64, 22.58], [3.82, 8.68, 22.59], [6.5, 9.19, 22.59], [7.36, 4.61, 22.59], [10.9, 7.64, 22.59], [-4.7, 11.23, 3.26], [-1.16, 8.2, 3.26], [-0.3, 12.78, 3.27], [3.24, 9.71, 3.26], [0.6, 10.24, 3.26], [2.38, 12.26, 3.26], [-2.06, 10.74, 3.3], [2.08, 10.74, 5.38], [-2.34, 9.21, 5.39], [-0.57, 11.25, 5.4], [-3.22, 11.76, 5.41], [0.32, 8.7, 5.4], [1.2, 13.29, 5.39], [4.74, 10.24, 5.4], [-0.27, 12.8, 7.54], [-1.14, 8.2, 7.54], [-4.68, 11.26, 7.56], [2.39, 12.28, 7.55], [0.61, 10.24, 7.56], [3.27, 9.73, 7.55], [-2.03, 10.76, 7.6], [2.1, 10.75, 9.64], [-3.15, 11.83, 9.74], [-0.55, 11.32, 9.74], [-2.31, 9.21, 9.68], [4.76, 10.26, 9.67], [1.2, 13.27, 9.66], [0.36, 8.7, 9.67], [1.58, 14.75, 11.74], [-1.1, 8.21, 11.74], [-4.62, 11.2, 11.77], [0.64, 10.2, 11.8], [3.32, 9.76, 11.77], [-2.04, 10.6, 11.89], [2.05, 10.71, 13.99], [-2.47, 12.18, 14.1], [-3.3, 9.69, 14.1], [-0.64, 10.15, 14.06], [4.63, 11.16, 14.1], [0.29, 12.72, 13.83], [1.11, 8.22, 14.11], [-0.35, 8.67, 16.18], [-1.21, 13.24, 16.14], [-4.76, 10.22, 16.18], [3.19, 11.74, 16.16], [0.55, 11.24, 16.12], [2.32, 9.19, 16.17], [-2.1, 10.71, 16.22], [2.02, 10.72, 18.26], [-3.28, 9.69, 18.3], [-0.62, 10.21, 18.3], [-2.39, 12.25, 18.29], [1.15, 8.16, 18.31], [0.26, 12.76, 18.29], [4.68, 11.22, 18.3], [-1.2, 13.27, 20.45], [-0.32, 8.68, 20.45], [-4.74, 10.22, 20.45], [3.22, 11.74, 20.45], [0.57, 11.23, 20.45], [2.34, 9.19, 20.45], [-2.09, 10.72, 20.47], [2.05, 10.73, 22.54], [-3.25, 9.7, 22.58], [-0.6, 10.22, 22.58], [-2.38, 12.25, 22.58], [0.3, 12.77, 22.58], [1.16, 8.19, 22.59], [4.7, 11.22, 22.58], [0.62, 3.09, 11.76]]}, "run_times": ["search for forms and paths on the learned potential PET-MAD, 13 runs (95 to 252 atoms): 1 to 3,339 s each on 8 vCPUs (AMD EPYC, AMD EPYC 9755, Intel Xeon).", "search for forms and paths on the learned potential PET-MAD, 2 runs (251 to 253 atoms): 4,794 to 24,507 s each on 16 vCPUs (AMD EPYC 9755).", "force constants on the learned potential PET-MAD, from which DFT's optimiser starts, 22 runs (251 to 252 atoms): 92 to 283 s each on 8 vCPUs (AMD EPYC 9755).", "r²SCAN relaxations of forms, paths and saddles in the DFT code, 23 runs (251 to 252 atoms): 38 to 194 s each on one H100.", "r²SCAN single point, with a search for lower electronic states, in the DFT code, 20 runs (95 to 252 atoms): 26 to 99 s each on one H100.", "PBEsol stresses of the perfect crystal, for its lattice, in the DFT code (2 atoms): 13 s on 16 vCPUs (AMD EPYC).", "PBEsol single point, with a search for lower electronic states, in the DFT code, 10 runs (95 to 252 atoms): 17 to 61 s each on one H100.", "RPBE stresses of the perfect crystal, for its lattice, in the DFT code (2 atoms): 13 s on 16 vCPUs (AMD EPYC).", "RPBE single point, with a search for lower electronic states, in the DFT code, 10 runs (95 to 252 atoms): 17 to 55 s each on one H100.", "PBEsol single point, with a search for lower electronic states, in the DFT code (252 atoms): 43 s on one H200.", "RPBE single point, with a search for lower electronic states, in the DFT code (252 atoms): 50 s on one H200.", "r²SCAN relaxations of forms, paths and saddles in the DFT code, 12 runs (95 to 96 atoms): 422 to 2,016 s each on 8 vCPUs (AMD EPYC, AMD EPYC 9755, Intel Xeon, Intel Xeon 6975P-C).", "r²SCAN single point, with a search for lower electronic states, in the DFT code (96 atoms): 1,131 s on 8 vCPUs (AMD EPYC 9755).", "PBEsol single point, with a search for lower electronic states, in the DFT code (96 atoms): 238 s on 8 vCPUs (AMD EPYC).", "RPBE single point, with a search for lower electronic states, in the DFT code (96 atoms): 251 s on 8 vCPUs (AMD EPYC)."]}